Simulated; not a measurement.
{"formula": "Mg2PdZn", "space_group": "P4/mmm", "property": "relaxed structure and formation energy", "method": {"name": "r²SCAN", "program": "dft", "known_error": "On alloys and other crystals with few anions or none in our tests, it missed measured formation enthalpies by 0.05 eV per atom and volumes by 1.5% on average. Its competing phases and elements may have used any of our builds. Put on one zero, their energies agreed within 0.13 meV per atom in nine of ten, but about one magnetic run in fifty ended in another state."}, "notes": ["A learned potential took the relaxation's first steps, and DFT finished it. No distortion of lower symmetry was looked for, except any that an order of spins or orbitals brings, so the crystal may be unstable against one.", "The hull is built from a list of measured and predicted phases of these elements, in the same method. Most of those were relaxed by a learned potential and then loosely by DFT, which in a few left the potential's cell as it was.", "In our tests the cohesive energies of 22 transition metals missed by 0.4 eV per atom on average, and a compound carries its elements' errors in proportion.", "The states at the Fermi level are averaged over about 0.1 eV.", "The formation energy is relative to hcp Mg, fcc Pd (ferromagnetic in r²SCAN, unlike the real metal; the moments lower that metal by about 10 meV per Pd atom) and hcp Zn."], "structure": {"cell": {"a": 3.21, "c": 6.389}, "sites": [["Mg", "2g", 0, 0, 0.2376], ["Pd", "1c", 0.5, 0.5, 0], ["Zn", "1d", 0.5, 0.5, 0.5]], "relaxed_in": "r²SCAN", "before_relaxation": {"source": "a calculated one from the Alexandria database", "space_group": "P4/mmm", "cell": {"a": 3.222, "c": 6.535}, "sites": [["Mg", "2g", 0, 0, 0.2365], ["Pd", "1c", 0.5, 0.5, 0], ["Zn", "1d", 0.5, 0.5, 0.5]]}}, "values": {"formation_energy_eV_per_atom": -0.426, "energy_above_hull_meV_per_atom": 45, "cohesive_energy_eV_per_atom": 2.67, "band_gap_eV": 0.0, "states_at_fermi_level_per_eV_per_atom": 0.29, "unenhanced_sommerfeld_coefficient_mJ_per_K2_per_mol_of_atoms": 0.67, "density_g_per_cm3": 5.56, "volume_Å3_per_atom": 16.46, "magnetic_order": "none", "dimensions_of_bonding": 3, "is_polar": false, "nearest_neighbours_Å": {"Mg–Pd": 2.73, "Mg–Zn": 2.82}, "neighbours": {"Mg": "4 Pd at 2.73 Å, 4 Zn at 2.82 Å and 5 Mg (1 at 3.04 and 4 at 3.21 Å)", "Pd": "8 Mg at 2.73 Å, 2 Zn at 3.19 Å and 4 Pd at 3.21 Å", "Zn": "8 Mg at 2.82 Å, 2 Pd at 3.19 Å and 4 Zn at 3.21 Å"}, "lowest_mixture_of_other_formulas": [{"formula": "Mg2Pd", "space_group": "Fd-3m", "share_of_atoms": 0.5, "formation_energy_eV_per_atom": -0.528, "structure_is_from": "the Materials Project"}, {"formula": "Mg2PdZn3", "space_group": "R-3m", "share_of_atoms": 0.5, "formation_energy_eV_per_atom": -0.409, "structure_is_from": "Alexandria"}], "energy_above_that_mixture_meV_per_atom": 42}, "notes_on_the_results": {"notes": ["The crystal lies 45 meV per atom above another structure of this formula, one built by analogy with a form of Mg₂RhZn, in space group Cmcm. That structure has a formation energy of −0.471 eV per atom and 17.0 Å³ per atom, and is listed with 8 atoms in its primitive cell. On its own mesh of k-points, that structure's gap is zero in r²SCAN.", "The relaxed crystal is itself among the listed phases, one from Alexandria.", "No lower state came from starting with parallel spins."]}, "run_times": {"relaxation_and_ground_state": ["The learned potential PET-MAD, first guess at the structure, which DFT may not use (4 atoms): 12 s on 4 vCPUs (AMD EPYC).", "r²SCAN single point, 4 runs (4 atoms): from 6 s (486 k-points, light settings) to 11 s (486 k-points, spin-polarised, light settings) on 4 vCPUs (Intel Xeon), summing to 35 s.", "r²SCAN relaxation (4 atoms, 512 k-points, 5 steps): 14 s on 4 vCPUs (Intel Xeon).", "r²SCAN relaxation (4 atoms, 3,150 k-points, 6 steps): 11 s on 16 vCPUs (Intel Xeon).", "r²SCAN single point with band energies (4 atoms, 648 k-points, bands at 288 k-points): 13 s on 4 vCPUs (Intel Xeon).", "Together these used 7.9 vCPU-minutes."]}}